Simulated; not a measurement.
{"series": "Core levels after adsorption of HCOOH on hydroxylated HfO₂", "what_changes": "its form and face", "about": "These values are gathered from the members' own records, and the series may have further members that aren't given here. A pair of members is compared in the methods that have both. The methods disagree on it if two put it in opposite orders, each by more than any stated margin, and it's otherwise too close to tell if one is within that margin. Signs are counted likewise. A percentage is null where the mean size is within the margin. Agreement between methods doesn't show that they're right.", "quantities": [{"quantity": "O 1s binding energy from the clean face's vacuum level, in eV", "methods_and_checks": ["Plane-wave PAW DFT in VASP 6.6.1, as the difference of total energies with and without a core hole, corrected on a surface for the hole's periodic images. Each functional takes the same structure, which r²SCAN+rVV10 in our DFT code relaxed, mostly from a learned potential's proposal. Each element's binding energies are tied to one measured line, so the functionals' agreement on their size shows little, and it's their changes between members that test them. The runs have a frozen core, and on our test molecules r²SCAN's 2p shifts of Al, Si, P and S were on average 6 to 7% larger than all-electron PySCF's, by up to 0.6 eV, and some metals' were off by as large a share or more. A small shift whose initial- and final-state parts nearly cancel can be off by a larger one. A member with unlike atoms of an element gives the sort that its note names. Unless the quantity names an element, that atom can be of another element from one member to the next, as the one that binds comes first. Outside metals each face has its own zero, its vacuum level, so a change of binding energy between faces includes that of their potentials, and spectra wouldn't show it as it stands. Members can differ in their site and coverage, and their own records have the known errors."], "members": [{"member": "hydroxylated monoclinic HfO₂(-111), with 2.3 terminal OH and 2.3 bridging OH per nm²", "note": "1s of O in HCOOH, bonded to C, and to Hf of the surface; its sort is unchecked against measurements", "r²SCAN": 537.84, "HSE06": 537.85, "PBEsol": 537.81}, {"member": "hydroxylated monoclinic HfO₂(001), with 7.6 bridging OH per nm²", "note": "1s of O in HCOOH, bonded to C, and to Hf of the surface; its sort is unchecked against measurements", "r²SCAN": 538.2, "HSE06": 538.2, "PBEsol": 538.2}, {"member": "amorphous HfO₂ with 6.7 OH per nm²", "note": "1s of O in HCOOH, bonded to C, and to Hf of the surface; its own record has a doubt; its sort is unchecked against measurements. Its energy was slow to settle, probably as electrons drifted into a level that the hole pulls down, so every functional's value may include some or all of that transfer.", "r²SCAN": 537.6, "HSE06": 537.62, "PBEsol": 537.57}], "agreement": {"margin": 0.1, "all methods": {"on_each_member's_sign": {"agree": 3, "disagree": 0}, "on_each_pair's_order": {"agree": 3, "disagree": 0}}, "HSE06 against r²SCAN": {"on_each_member's_sign": {"agree": 3, "disagree": 0}, "on_each_pair's_order": {"agree": 3, "disagree": 0}, "mean_difference": 0.01, "mean_absolute_difference_as_percent_of_the_mean_size": 0.0, "mean_absolute_difference_in_changes_between_members_as_percent_of_their_mean_size": 3.3}, "PBEsol against r²SCAN": {"on_each_member's_sign": {"agree": 3, "disagree": 0}, "on_each_pair's_order": {"agree": 3, "disagree": 0}, "mean_difference": -0.02, "mean_absolute_difference_as_percent_of_the_mean_size": 0.0, "mean_absolute_difference_in_changes_between_members_as_percent_of_their_mean_size": 5.0}}}, {"quantity": "shift from free HCOOH's O bonded to C, in eV", "methods_and_checks": ["Plane-wave PAW DFT in VASP 6.6.1, as the difference of total energies with and without a core hole, corrected on a surface for the hole's periodic images. Each functional takes the same structure, which r²SCAN+rVV10 in our DFT code relaxed, mostly from a learned potential's proposal. Each element's binding energies are tied to one measured line, so the functionals' agreement on their size shows little, and it's their changes between members that test them. The runs have a frozen core, and on our test molecules r²SCAN's 2p shifts of Al, Si, P and S were on average 6 to 7% larger than all-electron PySCF's, by up to 0.6 eV, and some metals' were off by as large a share or more. A small shift whose initial- and final-state parts nearly cancel can be off by a larger one. A member with unlike atoms of an element gives the sort that its note names. Unless the quantity names an element, that atom can be of another element from one member to the next, as the one that binds comes first. Outside metals each face has its own zero, its vacuum level, so a change of binding energy between faces includes that of their potentials, and spectra wouldn't show it as it stands. Members can differ in their site and coverage, and their own records have the known errors."], "members": [{"member": "hydroxylated monoclinic HfO₂(-111), with 2.3 terminal OH and 2.3 bridging OH per nm²", "note": "1s of O in HCOOH, bonded to C, and to Hf of the surface; counted from free HCOOH's O bonded to C; its sort is unchecked against measurements", "r²SCAN": -1.04, "HSE06": -1.02, "PBEsol": -1.15}, {"member": "hydroxylated monoclinic HfO₂(001), with 7.6 bridging OH per nm²", "note": "1s of O in HCOOH, bonded to C, and to Hf of the surface; counted from free HCOOH's O bonded to C; its sort is unchecked against measurements", "r²SCAN": -0.68, "HSE06": -0.67, "PBEsol": -0.76}, {"member": "amorphous HfO₂ with 6.7 OH per nm²", "note": "1s of O in HCOOH, bonded to C, and to Hf of the surface; counted from free HCOOH's O bonded to C; its own record has a doubt; its sort is unchecked against measurements. Its energy was slow to settle, probably as electrons drifted into a level that the hole pulls down, so every functional's value may include some or all of that transfer.", "r²SCAN": -1.28, "HSE06": -1.26, "PBEsol": -1.39}], "agreement": {"margin": 0.1, "all methods": {"on_each_member's_sign": {"agree": 3, "disagree": 0}, "on_each_pair's_order": {"agree": 3, "disagree": 0}}, "HSE06 against r²SCAN": {"on_each_member's_sign": {"agree": 3, "disagree": 0}, "on_each_pair's_order": {"agree": 3, "disagree": 0}, "mean_difference": 0.0167, "mean_absolute_difference_as_percent_of_the_mean_size": 1.7, "mean_absolute_difference_in_changes_between_members_as_percent_of_their_mean_size": 1.7}, "PBEsol against r²SCAN": {"on_each_member's_sign": {"agree": 3, "disagree": 0}, "on_each_pair's_order": {"agree": 3, "disagree": 0}, "mean_difference": -0.1, "mean_absolute_difference_as_percent_of_the_mean_size": 10.0, "mean_absolute_difference_in_changes_between_members_as_percent_of_their_mean_size": 5.0}}}, {"quantity": "C 1s binding energy from the clean face's vacuum level, in eV", "methods_and_checks": ["Plane-wave PAW DFT in VASP 6.6.1, as the difference of total energies with and without a core hole, corrected on a surface for the hole's periodic images. Each functional takes the same structure, which r²SCAN+rVV10 in our DFT code relaxed, mostly from a learned potential's proposal. Each element's binding energies are tied to one measured line, so the functionals' agreement on their size shows little, and it's their changes between members that test them. The runs have a frozen core, and on our test molecules r²SCAN's 2p shifts of Al, Si, P and S were on average 6 to 7% larger than all-electron PySCF's, by up to 0.6 eV, and some metals' were off by as large a share or more. A small shift whose initial- and final-state parts nearly cancel can be off by a larger one. A member with unlike atoms of an element gives the sort that its note names. Unless the quantity names an element, that atom can be of another element from one member to the next, as the one that binds comes first. Outside metals each face has its own zero, its vacuum level, so a change of binding energy between faces includes that of their potentials, and spectra wouldn't show it as it stands. Members can differ in their site and coverage, and their own records have the known errors."], "members": [{"member": "hydroxylated monoclinic HfO₂(-111), with 2.3 terminal OH and 2.3 bridging OH per nm²", "note": "1s of C in HCOOH, bonded to H and 2 O; its own record has a doubt; its sort is unchecked against measurements. Its energy was slow to settle, probably as electrons drifted into a level that the hole pulls down, so every functional's value may include some or all of that transfer.", "r²SCAN": 294.43, "HSE06": 294.84, "PBEsol": 294.16}, {"member": "hydroxylated monoclinic HfO₂(001), with 7.6 bridging OH per nm²", "note": "1s of C in HCOOH, bonded to H and 2 O; its own record has a doubt; its sort is unchecked against measurements. Its energy was slow to settle, probably as electrons drifted into a level that the hole pulls down, so every functional's value may include some or all of that transfer. Its values, but for PBEsol's, are from a second start, which stops sooner, with less transfer of electrons, and where a transfer is real the first may be the better.", "HSE06": 294.94, "PBEsol": 294.31}, {"member": "amorphous HfO₂ with 6.7 OH per nm²", "note": "1s of C in HCOOH, bonded to H and 2 O; its own record has a doubt; its sort is unchecked against measurements. Its energy was slow to settle, probably as electrons drifted into a level that the hole pulls down, so every functional's value may include some or all of that transfer.", "r²SCAN": 293.67, "HSE06": 294.21, "PBEsol": 293.4}]}, {"quantity": "shift from free HCOOH's C bonded to H and 2 O, in eV", "methods_and_checks": ["Plane-wave PAW DFT in VASP 6.6.1, as the difference of total energies with and without a core hole, corrected on a surface for the hole's periodic images. Each functional takes the same structure, which r²SCAN+rVV10 in our DFT code relaxed, mostly from a learned potential's proposal. Each element's binding energies are tied to one measured line, so the functionals' agreement on their size shows little, and it's their changes between members that test them. The runs have a frozen core, and on our test molecules r²SCAN's 2p shifts of Al, Si, P and S were on average 6 to 7% larger than all-electron PySCF's, by up to 0.6 eV, and some metals' were off by as large a share or more. A small shift whose initial- and final-state parts nearly cancel can be off by a larger one. A member with unlike atoms of an element gives the sort that its note names. Unless the quantity names an element, that atom can be of another element from one member to the next, as the one that binds comes first. Outside metals each face has its own zero, its vacuum level, so a change of binding energy between faces includes that of their potentials, and spectra wouldn't show it as it stands. Members can differ in their site and coverage, and their own records have the known errors."], "members": [{"member": "hydroxylated monoclinic HfO₂(-111), with 2.3 terminal OH and 2.3 bridging OH per nm²", "note": "1s of C in HCOOH, bonded to H and 2 O; counted from free HCOOH's C bonded to H and 2 O; its own record has a doubt; its sort is unchecked against measurements. Its energy was slow to settle, probably as electrons drifted into a level that the hole pulls down, so every functional's value may include some or all of that transfer.", "r²SCAN": -1.29, "HSE06": -1.08, "PBEsol": -1.43}, {"member": "hydroxylated monoclinic HfO₂(001), with 7.6 bridging OH per nm²", "note": "1s of C in HCOOH, bonded to H and 2 O; counted from free HCOOH's C bonded to H and 2 O; its own record has a doubt; its sort is unchecked against measurements. Its energy was slow to settle, probably as electrons drifted into a level that the hole pulls down, so every functional's value may include some or all of that transfer. Its values, but for PBEsol's, are from a second start, which stops sooner, with less transfer of electrons, and where a transfer is real the first may be the better.", "HSE06": -0.97, "PBEsol": -1.27}, {"member": "amorphous HfO₂ with 6.7 OH per nm²", "note": "1s of C in HCOOH, bonded to H and 2 O; counted from free HCOOH's C bonded to H and 2 O; its own record has a doubt; its sort is unchecked against measurements. Its energy was slow to settle, probably as electrons drifted into a level that the hole pulls down, so every functional's value may include some or all of that transfer.", "r²SCAN": -2.06, "HSE06": -1.71, "PBEsol": -2.19}]}, {"quantity": "shift from free HCOOH's O bonded to H and C, in eV", "methods_and_checks": ["Plane-wave PAW DFT in VASP 6.6.1, as the difference of total energies with and without a core hole, corrected on a surface for the hole's periodic images. Each functional takes the same structure, which r²SCAN+rVV10 in our DFT code relaxed, mostly from a learned potential's proposal. Each element's binding energies are tied to one measured line, so the functionals' agreement on their size shows little, and it's their changes between members that test them. The runs have a frozen core, and on our test molecules r²SCAN's 2p shifts of Al, Si, P and S were on average 6 to 7% larger than all-electron PySCF's, by up to 0.6 eV, and some metals' were off by as large a share or more. A small shift whose initial- and final-state parts nearly cancel can be off by a larger one. A member with unlike atoms of an element gives the sort that its note names. Unless the quantity names an element, that atom can be of another element from one member to the next, as the one that binds comes first. Outside metals each face has its own zero, its vacuum level, so a change of binding energy between faces includes that of their potentials, and spectra wouldn't show it as it stands. Members can differ in their site and coverage, and their own records have the known errors."], "members": [{"member": "hydroxylated monoclinic HfO₂(-111), with 2.3 terminal OH and 2.3 bridging OH per nm²", "note": "1s of O in HCOOH, bonded to H and C; counted from free HCOOH's O bonded to H and C; its sort is unchecked against measurements", "r²SCAN": -1.75, "HSE06": -1.71, "PBEsol": -1.86}, {"member": "hydroxylated monoclinic HfO₂(001), with 7.6 bridging OH per nm²", "note": "1s of O in HCOOH, bonded to H and C; counted from free HCOOH's O bonded to H and C; its sort is unchecked against measurements", "r²SCAN": -1.62, "HSE06": -1.59, "PBEsol": -1.7}, {"member": "amorphous HfO₂ with 6.7 OH per nm²", "note": "1s of O in HCOOH, bonded to H and C; counted from free HCOOH's O bonded to H and C; its sort is unchecked against measurements", "r²SCAN": -2.45, "HSE06": -2.42, "PBEsol": -2.53}], "agreement": {"margin": 0.1, "all methods": {"on_each_member's_sign": {"agree": 3, "disagree": 0}, "on_each_pair's_order": {"agree": 3, "disagree": 0}}, "HSE06 against r²SCAN": {"on_each_member's_sign": {"agree": 3, "disagree": 0}, "on_each_pair's_order": {"agree": 3, "disagree": 0}, "mean_difference": 0.0333, "mean_absolute_difference_as_percent_of_the_mean_size": 1.7, "mean_absolute_difference_in_changes_between_members_as_percent_of_their_mean_size": 1.2}, "PBEsol against r²SCAN": {"on_each_member's_sign": {"agree": 3, "disagree": 0}, "on_each_pair's_order": {"agree": 3, "disagree": 0}, "mean_difference": -0.09, "mean_absolute_difference_as_percent_of_the_mean_size": 4.6, "mean_absolute_difference_in_changes_between_members_as_percent_of_their_mean_size": 3.6}}}, {"quantity": "shift from the substrate's own line, of a surface atom that the species has changed, in eV", "methods_and_checks": ["Plane-wave PAW DFT in VASP 6.6.1, as the difference of total energies with and without a core hole, corrected on a surface for the hole's periodic images. Each functional takes the same structure, which r²SCAN+rVV10 in our DFT code relaxed, mostly from a learned potential's proposal. Each element's binding energies are tied to one measured line, so the functionals' agreement on their size shows little, and it's their changes between members that test them. The runs have a frozen core, and on our test molecules r²SCAN's 2p shifts of Al, Si, P and S were on average 6 to 7% larger than all-electron PySCF's, by up to 0.6 eV, and some metals' were off by as large a share or more. A small shift whose initial- and final-state parts nearly cancel can be off by a larger one. A member with unlike atoms of an element gives the sort that its note names. Unless the quantity names an element, that atom can be of another element from one member to the next, as the one that binds comes first. Outside metals each face has its own zero, its vacuum level, so a change of binding energy between faces includes that of their potentials, and spectra wouldn't show it as it stands. Members can differ in their site and coverage, and their own records have the known errors."], "members": [{"member": "hydroxylated monoclinic HfO₂(-111), with 2.3 terminal OH and 2.3 bridging OH per nm²", "note": "4f7/2 of surface Hf bonded to 6 O, and to O of the species; its sort is unchecked against measurements", "r²SCAN": 0.23, "HSE06": 0.25, "PBEsol": 0.22}, {"member": "hydroxylated monoclinic HfO₂(001), with 7.6 bridging OH per nm²", "note": "4f7/2 of surface Hf bonded to 6 O, and to O of the species; its sort is unchecked against measurements", "r²SCAN": 0.1, "HSE06": 0.11, "PBEsol": 0.1}, {"member": "amorphous HfO₂ with 6.7 OH per nm²", "note": "4f7/2 of surface Hf bonded to 6 O, and to O of the species; its sort is unchecked against measurements", "r²SCAN": 0.4, "HSE06": 0.43, "PBEsol": 0.38}], "agreement": {"margin": 0.1, "all methods": {"on_each_member's_sign": {"agree": 2, "disagree": 0, "too_close_to_tell": 1}, "on_each_pair's_order": {"agree": 3, "disagree": 0}}, "HSE06 against r²SCAN": {"on_each_member's_sign": {"agree": 2, "disagree": 0, "too_close_to_tell": 1}, "on_each_pair's_order": {"agree": 3, "disagree": 0}, "mean_difference": 0.02, "mean_absolute_difference_as_percent_of_the_mean_size": 8.2, "mean_absolute_difference_in_changes_between_members_as_percent_of_their_mean_size": 6.7}, "PBEsol against r²SCAN": {"on_each_member's_sign": {"agree": 2, "disagree": 0, "too_close_to_tell": 1}, "on_each_pair's_order": {"agree": 3, "disagree": 0}, "mean_difference": -0.01, "mean_absolute_difference_as_percent_of_the_mean_size": 4.1, "mean_absolute_difference_in_changes_between_members_as_percent_of_their_mean_size": 6.7}}}]}